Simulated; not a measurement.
{"formula": "CeN", "space_group": "Fm-3m", "property": "relaxed structure and ground state", "method": {"name": "SCAN", "program": "VASP 6.6.1", "in_general": "The crystal is relaxed with density functional theory in VASP, a plane-wave PAW code, using SCAN, a meta-GGA functional, with spin. DFT starts from a learned potential's guess (PET-MAD or PET-OMat) where that lies near the starting structure, and from the starting structure too where the guess goes far. A few collinear magnetic orders are tried wherever a moment survives, and the relaxation keeps the starting symmetry unless such an order lowers it. All this is at 0 K, for perfectly ordered crystals, without zero-point energy, spin–orbit coupling, a Hubbard U or long-range dispersion forces. VASP gives the energies, forces and stresses, and our own optimiser moves the atoms and the cell, with the stress corrected for the finite cutoff."}, "notes": ["Ce's 4f electrons are in the valence. Functionals often place such levels poorly, and we haven't tested SCAN on them."], "structure": {"cell": {"a": 5.056}, "sites": [["Ce", "4a", 0, 0, 0], ["N", "4b", 0.5, 0.5, 0.5]], "relaxed_in": "SCAN", "starting_structure": "a measured one from the Crystallography Open Database", "before_relaxation": {"space_group": "Fm-3m", "cell": {"a": 5.011}, "sites": [["Ce", "4a", 0, 0, 0], ["N", "4b", 0.5, 0.5, 0.5]]}}, "values": {"volume_Å3_per_atom": 16.16, "density_g_per_cm3": 7.92, "formation_energy_eV_per_atom": -1.71, "band_gap_eV": 0.0, "magnetic_order": "ferromagnetic", "net_spin_moment_μB_per_formula_unit": 0.69, "largest_atomic_spin_moment_μB": 0.56}, "measured": ["Measured at an unlisted temperature: a = 5.011 Å (Wyckoff, Crystal Structures, volume 1, 1963; COD 9008612). The relaxed volume is 2.7% larger."], "notes_on_the_results": {"notes": ["Relaxed CeN: space group Fm-3m, 2 atoms in the primitive cell, 16.16 Å³ per atom, 7.92 g/cm³", "Neighbours: Ce has 6 N at 2.53 Å and 12 Ce at 3.58 Å [CeN₆ octahedron]. N has 6 Ce at 2.53 Å.", "Formation energy: −1.710 eV per atom, from fcc Ce (space group Fm-3m) and N₂ molecules.", "Magnetism: ferromagnetic, with a net moment of 0.69 μB per formula unit (μ₀M = 0.248 T). The pairs that N bridges at over 140° are Ce–N–Ce at 5.06 Å (180°). The moments within atomic spheres, whose radii are about 0.4 of each atom's shortest bond and so grow with it, are Ce 0.56, N −0.07 μB.", "This is the lowest state found from seven collinear starts. On the structure relaxed from parallel spins, rougher runs with fewer k-points give the states these energies in meV per Ce, by the share of Ce–Ce pairs that are opposed: parallel, 0; 1/4 at 3.57 Å and half at 5.05 Å, +5.6; 1/3 at 3.57 Å and 1/3 at 5.05 Å, +8.6; half at 3.57 Å and all at 5.05 Å (0.4 μB on Ce), +22. With the full k-points, and relaxed only where that promised a gain, the best other state lies 5.1 meV per Ce higher. The best other state turns over less often than the simplest orders do, as with two layers up and two down, or unevenly, as with one spin in four. The lowest of those simplest orders lies at +21 meV per Ce with the full k-points. The list leaves out further states, from +23 up.", "Band gap (SCAN): none, so it is a metal. The density of states at the Fermi level, averaged over about 0.1 eV, is 0.86 per eV per atom. Its spin polarisation is 63%, in favour of the majority spin."]}, "run_times": {"this_calculation": ["VASP, SCAN single point, 9 runs (light settings): from 36 s (2 atoms, 11×11×11 k-mesh) to 1.9 h (8 atoms, 432 k-points, spin-polarised) on 4 vCPUs, summing to 3.3 h.", "VASP, SCAN single point (8 atoms, 1,024 k-points, spin-polarised): 1.9 h on 16 vCPUs (AMD EPYC).", "The learned potential PET-OMat, finite-difference Hessian to precondition DFT's relaxation, 3 runs: from 7 s (2 atoms) to 12 s (4 atoms) on 4 vCPUs, summing to 28 s.", "VASP, SCAN relaxation (2 atoms, 12×12×12 k-mesh, spin-polarised, 3 steps): 6.8 min on 4 vCPUs (AMD EPYC).", "VASP, SCAN relaxation, 3 runs (spin-polarised): from 4.6 min (2 atoms, 16×16×16 k-mesh, 3 steps) to 78 min (4 atoms, 2,048 k-points, 4 steps) on 16 vCPUs, summing to 89 min.", "VASP, SCAN single point with band energies (2 atoms, 16×16×16 k-mesh, bands at 132 k-points, spin-polarised): 2.6 min on 16 vCPUs (AMD EPYC).", "Together these used 68 vCPU-hours."]}}